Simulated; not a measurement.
{"formula": "MgZr3Co4", "space_group": "R-3m", "property": "orbital make-up of the electronic states", "method": {"name": "r²SCAN, with Löwdin's projections of the states", "program": "our DFT code", "known_error": "In our tests on 61 crystals, our DFT code and VASP agreed within 0.05 eV on a centre and 1 point on a share nine times in ten, but another choice of orbitals often changes a share by 10 to 60% of itself, and typically moves a centre by 0.1 eV, or by 0.3 for an early metal's d and 0.7 for a metal's p."}, "notes": ["Our DFT code projects the states on free atoms' orbitals, made orthogonal by Löwdin's method, and our own script averages over energy, so counts and shares are approximate.", "A shell's centre is the mean energy of the middle 80% of its filled states, over all its element's atoms, and its marks are the means around their 10% and 90% points. Its count includes its share of the bonds, so a formally empty shell has one too.", "Energies are from the Fermi level, and states are counted down to −12 eV, or −17 for Zr 4d. A shell may have gaps between its marks, so its centre is a mean and needn't be a level. Weight in a distant band can pull a mark far out, and the centre too.", "Densities of states are of both spins, and are converged to about 5%, except beside narrow peaks and in dips. Those at the Fermi level are averaged over about 0.1 eV, so beside a steep edge they take in its tail.", "The rest of the states lies in shells that aren't named, such as most elements' outer s, or in no orbital, as between the atoms. Most metals' empty p shells aren't projected on, so their neighbours' counts and shares take in part of that weight.", "The remaining notes are on the crystal's structure and ground state.", "r²SCAN puts the magnetic metals Cr, Fe and Co too low in energy beside many of their compounds, so one that has been made can seem unstable, most of all where that element is among its competing phases.", "r²SCAN can give a metal moments that are too large, or that the real one lacks, and can choose the wrong order."], "values": {"filled_shells": {"Zr 4d": {"electrons_per_atom": 3.3, "centre_eV": -2.27, "lower_mark_eV": -3.9, "upper_mark_eV": -0.7}, "Co 3d": {"electrons_per_atom": 7.9, "centre_eV": -1.94, "lower_mark_eV": -3.2, "upper_mark_eV": -0.8}}, "states_at_the_fermi_level_per_eV_per_atom": 0.38, "mean_states_per_eV_per_atom_in_ranges_from_the_fermi_level": {"−1.5 to 0 eV": 1.15, "−0.3 to 0 eV": 0.48, "0 to 0.3 eV": 0.33, "0 to 1.5 eV": 0.59}, "shares_at_the_fermi_level_percent": {"Zr 4d": 42, "Co 3d": 25, "the rest": 32}, "states_at_the_fermi_level_per_eV_per_atom_of_its_element": {"Zr 4d": 0.43, "Co 3d": 0.19}}, "structure": {"cell": {"a": 4.459, "c": 21.884}, "sites": [["Mg", "3a", 0, 0, 0], ["Zr", "3b", 0, 0, 0.5], ["Zr", "6c", 0, 0, 0.2555], ["Co", "6c", 0, 0, 0.1276], ["Co", "6c", 0, 0, 0.3783]], "relaxed_in": "r²SCAN", "starting_structure": "a guess, made by putting other elements into a known structure and scaling its cell"}, "ground_state": {"method": "r²SCAN", "program": "our DFT code", "energy_above_hull_meV_per_atom": 12, "magnetic_order": "ferromagnetic"}, "notes_on_the_results": {"notes": ["Within 1.5 eV of the Fermi level the density of states, per eV and atom and averaged over about 0.1 eV, is highest (1.76) at −1.10 eV. Within 1.5 eV of the Fermi level it is lowest (0.32) at +0.15 eV."]}, "run_times": {"this_property": ["Our DFT code, r²SCAN single point with density of states (8 atoms, 9×9×9 k-mesh, 17×17×17 k-mesh for the density of states, spin-polarised): 56 s on 16 vCPUs (AMD EPYC)."]}}